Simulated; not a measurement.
{"series": "Core levels after adsorption of SiH2(NHtBu)2 on α-Al₂O₃(0001)", "what_changes": "how the surface is ended", "about": "These values are gathered from the members' own records, and the series may have further members that aren't given here. A pair of members is compared in the methods that have both. The methods disagree on it if two put it in opposite orders, each by more than any stated margin, and it's otherwise too close to tell if one is within that margin. Signs are counted likewise. A percentage is null where the mean size is within the margin. Agreement between methods doesn't show that they're right.", "quantities": [{"quantity": "Si 2p3/2 binding energy from the clean face's vacuum level, in eV", "methods_and_checks": ["Plane-wave PAW DFT in VASP 6.6.1, as the difference of total energies with and without a core hole, corrected on a surface for the hole's periodic images. Each functional takes the same structure, which r²SCAN+rVV10 in our DFT code relaxed, mostly from a learned potential's proposal. Each element's binding energies are tied to one measured line, so the functionals' agreement on their size shows little, and it's their changes between members that test them. The runs have a frozen core, and on our test molecules r²SCAN's 2p shifts of Al, Si, P and S were on average 6 to 7% larger than all-electron PySCF's, by up to 0.6 eV, and some metals' were off by as large a share or more. A small shift whose initial- and final-state parts nearly cancel can be off by a larger one. A member with unlike atoms of an element gives the sort that its note names. Unless the quantity names an element, that atom can be of another element from one member to the next, as the one that binds comes first. Outside metals each face has its own zero, its vacuum level, so a change of binding energy between faces includes that of their potentials, and spectra wouldn't show it as it stands. Members can differ in their site and coverage, and their own records have the known errors."], "members": [{"member": "bare α-Al₂O₃(0001)", "note": "2p3/2 of Si in SiH2(NHtBu)2, bonded to 2 H and 2 N, and to O of the surface; its own record has a doubt; its sort is unchecked against measurements", "r²SCAN": 106.63, "HSE06": 106.69, "PBEsol": 106.53}, {"member": "hydroxylated α-Al₂O₃(0001), with 15.3 bridging OH per nm²", "note": "2p3/2 of Si in SiH2(NHtBu)2 (which has no bond to the surface), bonded to 2 H and 2 N; its sort is unchecked against measurements", "r²SCAN": 105.53, "HSE06": 105.57, "PBEsol": 105.45}], "agreement": {"margin": 0.1, "all methods": {"on_each_member's_sign": {"agree": 2, "disagree": 0}, "on_each_pair's_order": {"agree": 1, "disagree": 0}}, "HSE06 against r²SCAN": {"on_each_member's_sign": {"agree": 2, "disagree": 0}, "on_each_pair's_order": {"agree": 1, "disagree": 0}, "mean_difference": 0.05, "mean_absolute_difference_as_percent_of_the_mean_size": 0.0, "mean_absolute_difference_in_changes_between_members_as_percent_of_their_mean_size": 1.8}, "PBEsol against r²SCAN": {"on_each_member's_sign": {"agree": 2, "disagree": 0}, "on_each_pair's_order": {"agree": 1, "disagree": 0}, "mean_difference": -0.09, "mean_absolute_difference_as_percent_of_the_mean_size": 0.1, "mean_absolute_difference_in_changes_between_members_as_percent_of_their_mean_size": 1.8}}}, {"quantity": "shift from free SiH2(NHtBu)2's Si bonded to 2 H and 2 N, in eV", "methods_and_checks": ["Plane-wave PAW DFT in VASP 6.6.1, as the difference of total energies with and without a core hole, corrected on a surface for the hole's periodic images. Each functional takes the same structure, which r²SCAN+rVV10 in our DFT code relaxed, mostly from a learned potential's proposal. Each element's binding energies are tied to one measured line, so the functionals' agreement on their size shows little, and it's their changes between members that test them. The runs have a frozen core, and on our test molecules r²SCAN's 2p shifts of Al, Si, P and S were on average 6 to 7% larger than all-electron PySCF's, by up to 0.6 eV, and some metals' were off by as large a share or more. A small shift whose initial- and final-state parts nearly cancel can be off by a larger one. A member with unlike atoms of an element gives the sort that its note names. Unless the quantity names an element, that atom can be of another element from one member to the next, as the one that binds comes first. Outside metals each face has its own zero, its vacuum level, so a change of binding energy between faces includes that of their potentials, and spectra wouldn't show it as it stands. Members can differ in their site and coverage, and their own records have the known errors."], "members": [{"member": "bare α-Al₂O₃(0001)", "note": "2p3/2 of Si in SiH2(NHtBu)2, bonded to 2 H and 2 N, and to O of the surface; counted from free SiH2(NHtBu)2's Si bonded to 2 H and 2 N; its own record has a doubt; its sort is unchecked against measurements", "r²SCAN": 0.36, "HSE06": 0.38, "PBEsol": 0.32}, {"member": "hydroxylated α-Al₂O₃(0001), with 15.3 bridging OH per nm²", "note": "2p3/2 of Si in SiH2(NHtBu)2 (which has no bond to the surface), bonded to 2 H and 2 N; counted from free SiH2(NHtBu)2's Si bonded to 2 H and 2 N; its sort is unchecked against measurements", "r²SCAN": -0.74, "HSE06": -0.74, "PBEsol": -0.76}], "agreement": {"margin": 0.1, "all methods": {"on_each_member's_sign": {"agree": 2, "disagree": 0}, "on_each_pair's_order": {"agree": 1, "disagree": 0}}, "HSE06 against r²SCAN": {"on_each_member's_sign": {"agree": 2, "disagree": 0}, "on_each_pair's_order": {"agree": 1, "disagree": 0}, "mean_difference": 0.01, "mean_absolute_difference_as_percent_of_the_mean_size": 1.8, "mean_absolute_difference_in_changes_between_members_as_percent_of_their_mean_size": 1.8}, "PBEsol against r²SCAN": {"on_each_member's_sign": {"agree": 2, "disagree": 0}, "on_each_pair's_order": {"agree": 1, "disagree": 0}, "mean_difference": -0.03, "mean_absolute_difference_as_percent_of_the_mean_size": 5.5, "mean_absolute_difference_in_changes_between_members_as_percent_of_their_mean_size": 1.8}}}, {"quantity": "N 1s binding energy from the clean face's vacuum level, in eV", "methods_and_checks": ["Plane-wave PAW DFT in VASP 6.6.1, as the difference of total energies with and without a core hole, corrected on a surface for the hole's periodic images. Each functional takes the same structure, which r²SCAN+rVV10 in our DFT code relaxed, mostly from a learned potential's proposal. Each element's binding energies are tied to one measured line, so the functionals' agreement on their size shows little, and it's their changes between members that test them. The runs have a frozen core, and on our test molecules r²SCAN's 2p shifts of Al, Si, P and S were on average 6 to 7% larger than all-electron PySCF's, by up to 0.6 eV, and some metals' were off by as large a share or more. A small shift whose initial- and final-state parts nearly cancel can be off by a larger one. A member with unlike atoms of an element gives the sort that its note names. Unless the quantity names an element, that atom can be of another element from one member to the next, as the one that binds comes first. Outside metals each face has its own zero, its vacuum level, so a change of binding energy between faces includes that of their potentials, and spectra wouldn't show it as it stands. Members can differ in their site and coverage, and their own records have the known errors."], "members": [{"member": "bare α-Al₂O₃(0001)", "note": "1s of N in SiH2(NHtBu)2, bonded to H, C and Si, and to Al of the surface; its own record has a doubt; its sort is unchecked against measurements", "r²SCAN": 403.43, "HSE06": 403.48, "PBEsol": 403.55}, {"member": "hydroxylated α-Al₂O₃(0001), with 15.3 bridging OH per nm²", "note": "1s of N in SiH2(NHtBu)2 (which has no bond to the surface), bonded to H, C and Si; the mean of 1 at 402.44 and 1 at 402.89 in r²SCAN; its sort is unchecked against measurements", "r²SCAN": 402.66, "HSE06": 402.68, "PBEsol": 402.75}], "agreement": {"margin": 0.1, "all methods": {"on_each_member's_sign": {"agree": 2, "disagree": 0}, "on_each_pair's_order": {"agree": 1, "disagree": 0}}, "HSE06 against r²SCAN": {"on_each_member's_sign": {"agree": 2, "disagree": 0}, "on_each_pair's_order": {"agree": 1, "disagree": 0}, "mean_difference": 0.035, "mean_absolute_difference_as_percent_of_the_mean_size": 0.0, "mean_absolute_difference_in_changes_between_members_as_percent_of_their_mean_size": 3.9}, "PBEsol against r²SCAN": {"on_each_member's_sign": {"agree": 2, "disagree": 0}, "on_each_pair's_order": {"agree": 1, "disagree": 0}, "mean_difference": 0.105, "mean_absolute_difference_as_percent_of_the_mean_size": 0.0, "mean_absolute_difference_in_changes_between_members_as_percent_of_their_mean_size": 3.9}}}, {"quantity": "shift from free SiH2(NHtBu)2's N bonded to H, C and Si, in eV", "methods_and_checks": ["Plane-wave PAW DFT in VASP 6.6.1, as the difference of total energies with and without a core hole, corrected on a surface for the hole's periodic images. Each functional takes the same structure, which r²SCAN+rVV10 in our DFT code relaxed, mostly from a learned potential's proposal. Each element's binding energies are tied to one measured line, so the functionals' agreement on their size shows little, and it's their changes between members that test them. The runs have a frozen core, and on our test molecules r²SCAN's 2p shifts of Al, Si, P and S were on average 6 to 7% larger than all-electron PySCF's, by up to 0.6 eV, and some metals' were off by as large a share or more. A small shift whose initial- and final-state parts nearly cancel can be off by a larger one. A member with unlike atoms of an element gives the sort that its note names. Unless the quantity names an element, that atom can be of another element from one member to the next, as the one that binds comes first. Outside metals each face has its own zero, its vacuum level, so a change of binding energy between faces includes that of their potentials, and spectra wouldn't show it as it stands. Members can differ in their site and coverage, and their own records have the known errors."], "members": [{"member": "bare α-Al₂O₃(0001)", "note": "1s of N in SiH2(NHtBu)2, bonded to H, C and Si, and to Al of the surface; counted from free SiH2(NHtBu)2's N bonded to H, C and Si; its own record has a doubt; its sort is unchecked against measurements", "r²SCAN": -0.13, "HSE06": -0.08, "PBEsol": -0.12}, {"member": "hydroxylated α-Al₂O₃(0001), with 15.3 bridging OH per nm²", "note": "1s of N in SiH2(NHtBu)2 (which has no bond to the surface), bonded to H, C and Si; the mean of 1 at -1.10 and 1 at -0.68 in r²SCAN; counted from free SiH2(NHtBu)2's N bonded to H, C and Si; its sort is unchecked against measurements", "r²SCAN": -0.89, "HSE06": -0.88, "PBEsol": -0.92}], "agreement": {"margin": 0.1, "all methods": {"on_each_member's_sign": {"agree": 1, "disagree": 0, "too_close_to_tell": 1}, "on_each_pair's_order": {"agree": 1, "disagree": 0}}, "HSE06 against r²SCAN": {"on_each_member's_sign": {"agree": 1, "disagree": 0, "too_close_to_tell": 1}, "on_each_pair's_order": {"agree": 1, "disagree": 0}, "mean_difference": 0.03, "mean_absolute_difference_as_percent_of_the_mean_size": 5.9, "mean_absolute_difference_in_changes_between_members_as_percent_of_their_mean_size": 5.3}, "PBEsol against r²SCAN": {"on_each_member's_sign": {"agree": 2, "disagree": 0}, "on_each_pair's_order": {"agree": 1, "disagree": 0}, "mean_difference": -0.01, "mean_absolute_difference_as_percent_of_the_mean_size": 3.9, "mean_absolute_difference_in_changes_between_members_as_percent_of_their_mean_size": 5.3}}}, {"quantity": "C 1s binding energy from the clean face's vacuum level, in eV", "methods_and_checks": ["Plane-wave PAW DFT in VASP 6.6.1, as the difference of total energies with and without a core hole, corrected on a surface for the hole's periodic images. Each functional takes the same structure, which r²SCAN+rVV10 in our DFT code relaxed, mostly from a learned potential's proposal. Each element's binding energies are tied to one measured line, so the functionals' agreement on their size shows little, and it's their changes between members that test them. The runs have a frozen core, and on our test molecules r²SCAN's 2p shifts of Al, Si, P and S were on average 6 to 7% larger than all-electron PySCF's, by up to 0.6 eV, and some metals' were off by as large a share or more. A small shift whose initial- and final-state parts nearly cancel can be off by a larger one. A member with unlike atoms of an element gives the sort that its note names. Unless the quantity names an element, that atom can be of another element from one member to the next, as the one that binds comes first. Outside metals each face has its own zero, its vacuum level, so a change of binding energy between faces includes that of their potentials, and spectra wouldn't show it as it stands. Members can differ in their site and coverage, and their own records have the known errors."], "members": [{"member": "bare α-Al₂O₃(0001)", "note": "1s of C in SiH2(NHtBu)2, bonded to N and 3 C; its own record has a doubt; its sort is unchecked against measurements", "r²SCAN": 291.11, "HSE06": 291.19, "PBEsol": 291.21}, {"member": "hydroxylated α-Al₂O₃(0001), with 15.3 bridging OH per nm²", "note": "1s of C in SiH2(NHtBu)2 (which has no bond to the surface), bonded to N and 3 C; its sort is unchecked against measurements", "r²SCAN": 290.63, "HSE06": 290.7, "PBEsol": 290.71}], "agreement": {"margin": 0.1, "all methods": {"on_each_member's_sign": {"agree": 2, "disagree": 0}, "on_each_pair's_order": {"agree": 1, "disagree": 0}}, "HSE06 against r²SCAN": {"on_each_member's_sign": {"agree": 2, "disagree": 0}, "on_each_pair's_order": {"agree": 1, "disagree": 0}, "mean_difference": 0.075, "mean_absolute_difference_as_percent_of_the_mean_size": 0.0, "mean_absolute_difference_in_changes_between_members_as_percent_of_their_mean_size": 2.1}, "PBEsol against r²SCAN": {"on_each_member's_sign": {"agree": 2, "disagree": 0}, "on_each_pair's_order": {"agree": 1, "disagree": 0}, "mean_difference": 0.09, "mean_absolute_difference_as_percent_of_the_mean_size": 0.0, "mean_absolute_difference_in_changes_between_members_as_percent_of_their_mean_size": 4.2}}}, {"quantity": "shift from free SiH2(NHtBu)2's C bonded to N and 3 C, in eV", "methods_and_checks": ["Plane-wave PAW DFT in VASP 6.6.1, as the difference of total energies with and without a core hole, corrected on a surface for the hole's periodic images. Each functional takes the same structure, which r²SCAN+rVV10 in our DFT code relaxed, mostly from a learned potential's proposal. Each element's binding energies are tied to one measured line, so the functionals' agreement on their size shows little, and it's their changes between members that test them. The runs have a frozen core, and on our test molecules r²SCAN's 2p shifts of Al, Si, P and S were on average 6 to 7% larger than all-electron PySCF's, by up to 0.6 eV, and some metals' were off by as large a share or more. A small shift whose initial- and final-state parts nearly cancel can be off by a larger one. A member with unlike atoms of an element gives the sort that its note names. Unless the quantity names an element, that atom can be of another element from one member to the next, as the one that binds comes first. Outside metals each face has its own zero, its vacuum level, so a change of binding energy between faces includes that of their potentials, and spectra wouldn't show it as it stands. Members can differ in their site and coverage, and their own records have the known errors."], "members": [{"member": "bare α-Al₂O₃(0001)", "note": "1s of C in SiH2(NHtBu)2, bonded to N and 3 C; counted from free SiH2(NHtBu)2's C bonded to N and 3 C; its own record has a doubt; its sort is unchecked against measurements", "r²SCAN": -0.29, "HSE06": -0.28, "PBEsol": -0.3}, {"member": "hydroxylated α-Al₂O₃(0001), with 15.3 bridging OH per nm²", "note": "1s of C in SiH2(NHtBu)2 (which has no bond to the surface), bonded to N and 3 C; counted from free SiH2(NHtBu)2's C bonded to N and 3 C; its sort is unchecked against measurements", "r²SCAN": -0.77, "HSE06": -0.77, "PBEsol": -0.8}], "agreement": {"margin": 0.1, "all methods": {"on_each_member's_sign": {"agree": 2, "disagree": 0}, "on_each_pair's_order": {"agree": 1, "disagree": 0}}, "HSE06 against r²SCAN": {"on_each_member's_sign": {"agree": 2, "disagree": 0}, "on_each_pair's_order": {"agree": 1, "disagree": 0}, "mean_difference": 0.005, "mean_absolute_difference_as_percent_of_the_mean_size": 0.9, "mean_absolute_difference_in_changes_between_members_as_percent_of_their_mean_size": 2.1}, "PBEsol against r²SCAN": {"on_each_member's_sign": {"agree": 2, "disagree": 0}, "on_each_pair's_order": {"agree": 1, "disagree": 0}, "mean_difference": -0.02, "mean_absolute_difference_as_percent_of_the_mean_size": 3.8, "mean_absolute_difference_in_changes_between_members_as_percent_of_their_mean_size": 4.2}}}, {"quantity": "shift from free SiH2(NHtBu)2's C bonded to 3 H and C, in eV", "methods_and_checks": ["Plane-wave PAW DFT in VASP 6.6.1, as the difference of total energies with and without a core hole, corrected on a surface for the hole's periodic images. Each functional takes the same structure, which r²SCAN+rVV10 in our DFT code relaxed, mostly from a learned potential's proposal. Each element's binding energies are tied to one measured line, so the functionals' agreement on their size shows little, and it's their changes between members that test them. The runs have a frozen core, and on our test molecules r²SCAN's 2p shifts of Al, Si, P and S were on average 6 to 7% larger than all-electron PySCF's, by up to 0.6 eV, and some metals' were off by as large a share or more. A small shift whose initial- and final-state parts nearly cancel can be off by a larger one. A member with unlike atoms of an element gives the sort that its note names. Unless the quantity names an element, that atom can be of another element from one member to the next, as the one that binds comes first. Outside metals each face has its own zero, its vacuum level, so a change of binding energy between faces includes that of their potentials, and spectra wouldn't show it as it stands. Members can differ in their site and coverage, and their own records have the known errors."], "members": [{"member": "bare α-Al₂O₃(0001)", "note": "1s of C in SiH2(NHtBu)2, bonded to 3 H and C; counted from free SiH2(NHtBu)2's C bonded to 3 H and C; its own record has a doubt; its sort is unchecked against measurements", "r²SCAN": -0.44, "HSE06": -0.43, "PBEsol": -0.45}, {"member": "hydroxylated α-Al₂O₃(0001), with 15.3 bridging OH per nm²", "note": "1s of C in SiH2(NHtBu)2 (which has no bond to the surface), bonded to 3 H and C; counted from free SiH2(NHtBu)2's C bonded to 3 H and C; its sort is unchecked against measurements", "r²SCAN": -0.74, "HSE06": -0.73, "PBEsol": -0.77}], "agreement": {"margin": 0.1, "all methods": {"on_each_member's_sign": {"agree": 2, "disagree": 0}, "on_each_pair's_order": {"agree": 1, "disagree": 0}}, "HSE06 against r²SCAN": {"on_each_member's_sign": {"agree": 2, "disagree": 0}, "on_each_pair's_order": {"agree": 1, "disagree": 0}, "mean_difference": 0.01, "mean_absolute_difference_as_percent_of_the_mean_size": 1.7, "mean_absolute_difference_in_changes_between_members_as_percent_of_their_mean_size": 0.0}, "PBEsol against r²SCAN": {"on_each_member's_sign": {"agree": 2, "disagree": 0}, "on_each_pair's_order": {"agree": 1, "disagree": 0}, "mean_difference": -0.02, "mean_absolute_difference_as_percent_of_the_mean_size": 3.4, "mean_absolute_difference_in_changes_between_members_as_percent_of_their_mean_size": 6.7}}}]}